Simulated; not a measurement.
{"formula": "Ti3Co2", "space_group": "P4/mmm", "property": "orbital make-up of the electronic states", "method": {"name": "r²SCAN, with Löwdin's projections of the states", "program": "our DFT code", "known_error": "In our tests on 61 crystals, our DFT code and VASP agreed within 0.05 eV on a centre and 1 point on a share nine times in ten, but another choice of orbitals often changes a share by 10 to 60% of itself, and typically moves a centre by 0.1 eV, or by 0.3 for an early metal's d and 0.7 for a metal's p."}, "notes": ["Our DFT code projects the states on free atoms' orbitals, made orthogonal by Löwdin's method, and our own script averages over energy, so counts and shares are approximate.", "A shell's centre is the mean energy of the middle 80% of its filled states, over all its element's atoms, and its marks are the means around their 10% and 90% points. Its count includes its share of the bonds, so a formally empty shell has one too.", "Energies are from the Fermi level, and states are counted down to −12 eV, or −17 for Ti 3d. A shell may have gaps between its marks, so its centre is a mean and needn't be a level. Weight in a distant band can pull a mark far out, and the centre too.", "Densities of states are of both spins, and are converged to about 5%, except beside narrow peaks and in dips. Those at the Fermi level are averaged over about 0.1 eV, so beside a steep edge they take in its tail.", "The rest of the states lies in shells that aren't named, such as most elements' outer s, or in no orbital, as between the atoms. Most metals' empty p shells aren't projected on, so their neighbours' counts and shares take in part of that weight.", "The remaining notes are on the crystal's structure and ground state.", "r²SCAN puts the magnetic metals Cr, Fe and Co too low in energy beside many of their compounds, so one that has been made can seem unstable, most of all where that element is among its competing phases.", "r²SCAN can give a metal moments that are too large, or that the real one lacks, and can choose the wrong order."], "caution": "The crystal's structure or ground state is in some doubt; see the notes after the results.", "structure": {"cell": {"a": 2.985, "c": 15.78}, "sites": [["Ti", "1a", 0, 0, 0], ["Ti", "1d", 0.5, 0.5, 0.5], ["Ti", "2g", 0, 0, 0.1894], ["Ti", "2g", 0, 0, 0.3792], ["Co", "2h", 0.5, 0.5, 0.0947], ["Co", "2h", 0.5, 0.5, 0.2829]], "relaxed_in": "r²SCAN", "starting_structure": "a calculated one from the Alexandria database"}, "values": {"filled_shells": {"Ti 3d": {"electrons_per_atom": 3.0, "centre_eV": -1.88, "lower_mark_eV": -3.9, "upper_mark_eV": -0.3}, "Co 3d": {"electrons_per_atom": 7.8, "centre_eV": -2.62, "lower_mark_eV": -4.0, "upper_mark_eV": -1.4}}, "states_at_the_fermi_level_per_eV_per_atom": 0.71, "mean_states_per_eV_per_atom_in_ranges_from_the_fermi_level": {"−1.5 to 0 eV": 0.86, "−0.3 to 0 eV": 0.76, "0 to 0.3 eV": 0.8, "0 to 1.5 eV": 1.33}, "shares_at_the_fermi_level_percent": {"Ti 3d": 70, "Co 3d": 13, "the rest": 17}, "states_at_the_fermi_level_per_eV_per_atom_of_its_element": {"Ti 3d": 0.83, "Co 3d": 0.23}}, "ground_state": {"method": "r²SCAN", "program": "our DFT code", "energy_above_hull_meV_per_atom": 16, "magnetic_order": "ferromagnetic", "kind_of_order_is_decided_in_this_method": false}, "notes_on_the_results": {"notes": ["Within 1.5 eV of the Fermi level the density of states, per eV and atom and averaged over about 0.1 eV, is highest (2.44) at +1.20 eV. Within 1.5 eV of the Fermi level it is lowest (0.65) at −0.45 eV.", "The remaining notes are on the crystal's structure and ground state.", "The magnetic order is undecided, since the lowest states are too close to rank with confidence."]}, "run_times": {"this_property": ["Our DFT code, r²SCAN single point with density of states (10 atoms, 432 k-points, 2,420-point k-mesh for the density of states, spin-polarised): 46 s on 16 vCPUs (AMD EPYC)."]}}